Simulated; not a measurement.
{"formula": "ZnO", "space_group": "P6_3mc", "property": "the elastic constants, and the bulk, shear and Young's moduli, in a hybrid", "method": {"name": "small strains in a hybrid, starting from the crystal as relaxed in r²SCAN0", "program": "dft", "run_in": "r²SCAN0", "as_run": ["The DFT code strained the relaxed crystal in r²SCAN0. Its stresses are corrected for a coarse k-mesh by runs of r²SCAN."], "in_general": "The crystal is strained slightly along each independent direction, in the hybrid that relaxed it and its own magnetic order. Each cell's atoms are relaxed on a coarse k-mesh, and r²SCAN's change of stress on a fine one corrects for that, except in a magnetic or correlated insulator, or where a strain nearly closes r²SCAN's gap. The moduli are Hill's means at 0 K. The DFT code relaxes the crystal and each strained cell's atoms, and gives the stresses. Our own scripts combine them and fit the constants."}, "notes": ["The DFT code strained the relaxed crystal in r²SCAN0. Its stresses are corrected for a coarse k-mesh by runs of r²SCAN."], "structure": {"cell": {"a": 3.224, "c": 5.174}, "sites": [["Zn", "2b", "1/3", "2/3", 0], ["O", "2b", "1/3", "2/3", 0.3807]], "relaxed_in": "r²SCAN0", "starting_structure": "a measured one from the Crystallography Open Database"}, "values": {"bulk_modulus_in_GPa": 159, "shear_modulus_in_GPa": 47, "Young's_modulus_in_GPa": 128}, "notes_on_the_results": {"notes": ["Elastic constants in GPa (atoms relaxed under strains of about 1%, x along a and y in the plane of a and b): C₁₁ = 227, C₁₂ = 136, C₁₃ = 119, C₃₃ = 231, C₄₄ = 43.3.", "A polycrystal, by Hill's mean: bulk modulus 159 GPa, shear modulus 46.8 GPa, Young's modulus 128 GPa, Poisson's ratio 0.37.", "Held at the hybrid's lattice and not its own, and with its atoms relaxed, r²SCAN gives a bulk modulus of 159 GPa and a shear modulus of 40.1 GPa."]}, "run_times": {"this_calculation": ["r²SCAN relaxation in a fixed cell for the elastic constants, 5 runs (4 atoms, 486 k-points): from 7 s to 42 s (both of those: 4 steps) on 4 vCPUs, summing to 82 s.", "r²SCAN0 relaxation in a fixed cell for the elastic constants, 4 runs (4 atoms, 144 k-points): from 18 s (3 steps) to 72 s (4 steps) on 16 vCPUs, summing to 2.8 min.", "r²SCAN single point for the elastic constants, 8 runs (4 atoms): from 1 s (144 k-points) to 4 s (486 k-points) on 4 vCPUs (AMD EPYC), summing to 18 s.", "Together these used 51 vCPU-minutes."]}}